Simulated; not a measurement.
{"material": "amorphous Si₀.₈P₀.₂O₂.₁ on monolayer MoSe₂", "family": "amorphous insulators on monolayer channels", "design": {"channel": "MoSe2", "host": "Si", "guest": "P", "share": 0.2, "nitrogen": 0}, "what": "one cell of amorphous Si₀.₈P₀.₂O₂.₁", "formula": "O84P8Si32", "method": "Quenched from the melt with the learned potential PET-MAD, which also gave the vibrations, and relaxed with its cell in r²SCAN (our DFT code). The gap with vibrations is from one snapshot, so its difference from the gap at rest is noisy. A gap is at Γ. It passes over one filled level for every 20 anions, and up to as many empty ones that are spread over fewer than ten atoms. The optical permittivity is from r²SCAN in VASP.", "check_against_measurements": {"summary": "This method failed its check, against 20 barriers for holes by photoemission on MoS₂ and WS₂ of one or more layers. A change of insulator was 1.31 eV off (root mean square), where 0.5 was allowed and predicting no change gives 1.28. The values were 1.0 eV off, and the worst, one each of TiO₂ and ZnO, 2.5 eV. Three changes of channel on silica were 0.95 eV off, against 0.57. Six conduction edges by internal photoemission were from 0.4 eV too low to 1.4 eV too high. These figures are from before hydrogen was tethered to the anions in the melt. The channel's gap, which the barrier for electrons subtracts, is unchecked, as are the density, the permittivity and the bonds.", "properties": {}}, "caveats": ["By our own rule, a cell is partly crystallised if its cations' strongest Bragg peak is over half a perfect crystal's. Glassy ones have 0.15 to 0.4 of it, and some lie between.", "The hybrid's gaps of these glasses can miss those of real films by about 2 eV either way. Silica's is 9.9 eV against a measured 8.9 (Afanas'ev and Stesmans, 2000)."], "quench_ps": 13.8, "partly_crystallised": false, "density_g_cm3": 2.058, "optical_permittivity_zz": 2.047, "gap_ev": {"r2scan": 4.77, "hse06": 5.808, "dielectric_dependent_pbe0": 8.986, "dielectric_dependent_pbe0_with_vibrations": 8.816}, "cations": {"P": {"anions_around": 4.0, "median_bond_angstrom": 1.551}, "Si": {"anions_around": 4.0, "median_bond_angstrom": 1.623}}, "largest_force_left_ev_angstrom": 0.054, "structure_from_learned_potential": {"lattice_angstrom": [[12.574, 0.0, 0.0], [0.0, 12.574, 0.0], [0.0, 0.0, 12.574]], "sites_fractional": [["P", 0.0594, 0.3834, 0.9786], ["Si", 0.5138, 0.5438, 0.4439], ["O", 0.6883, 0.0542, 0.5363], ["Si", 0.3906, 0.1605, 0.6281], ["O", 0.9984, 0.7512, 0.6364], ["O", 0.5593, 0.5111, 0.5589], ["O", 0.9364, 0.8928, 0.4839], ["Si", 0.7809, 0.8956, 0.067], ["Si", 0.5904, 0.123, 0.4746], ["O", 0.7352, 0.3558, 0.2906], ["Si", 0.128, 0.3356, 0.4369], ["O", 0.3811, 0.067, 0.9634], ["P", 0.4209, 0.4962, 0.8914], ["O", 0.8615, 0.5565, 0.0577], ["O", 0.0855, 0.7581, 0.4476], ["O", 0.1691, 0.2134, 0.4348], ["Si", 0.5833, 0.727, 0.3477], ["O", 0.3088, 0.9549, 0.8052], ["O", 0.946, 0.4382, 0.9242], ["Si", 0.7127, 0.4775, 0.3157], ["O", 0.5878, 0.209, 0.2314], ["O", 0.177, 0.7991, 0.7458], ["O", 0.658, 0.2204, 0.4238], ["O", 0.4068, 0.122, 0.7497], ["O", 0.4274, 0.7233, 0.0738], ["Si", 0.2885, 0.8288, 0.8038], ["O", 0.9434, 0.4953, 0.2331], ["O", 0.9043, 0.706, 0.2148], ["P", 0.4717, 0.6297, 0.1441], ["O", 0.5442, 0.4754, 0.894], ["O", 0.7933, 0.3608, 0.0286], ["P", 0.9617, 0.8713, 0.9317], ["Si", 0.1529, 0.6568, 0.4084], ["O", 0.0239, 0.9399, 0.7097], ["O", 0.783, 0.2107, 0.6287], ["Si", 0.6729, 0.9079, 0.2565], ["O", 0.3641, 0.4948, 0.9914], ["O", 0.2294, 0.6177, 0.5044], ["Si", 0.4055, 0.9946, 0.069], ["Si", 0.0626, 0.484, 0.2741], ["O", 0.958, 0.0324, 0.3178], ["O", 0.8401, 0.9949, 0.1305], ["O", 0.3655, 0.2863, 0.6375], ["Si", 0.3119, 0.7825, 0.049], ["O", 0.8852, 0.0914, 0.502], ["Si", 0.658, 0.4447, 0.8447], ["O", 0.7148, 0.8329, 0.1599], ["Si", 0.088, 0.3031, 0.6559], ["O", 0.7848, 0.52, 0.424], ["O", 0.6165, 0.0062, 0.1989], ["O", 0.0589, 0.919, 0.9733], ["O", 0.5918, 0.8529, 0.3399], ["O", 0.3304, 0.4912, 0.6288], ["Si", 0.972, 0.0109, 0.4447], ["O", 0.1875, 0.3628, 0.71], ["P", 0.8413, 0.4646, 0.9835], ["O", 0.5458, 0.5566, 0.0948], ["O", 0.2268, 0.6875, 0.3091], ["O", 0.5904, 0.497, 0.3522], ["Si", 0.314, 0.3859, 0.7003], ["P", 0.9621, 0.2342, 0.8333], ["Si", 0.1709, 0.1265, 0.5299], ["O", 0.2911, 0.7819, 0.9229], ["Si", 0.4852, 0.7112, 0.793], ["O", 0.8879, 0.9521, 0.8655], ["Si", 0.9284, 0.01, 0.7583], ["Si", 0.5746, 0.8962, 0.9325], ["O", 0.9857, 0.7822, 0.8441], ["O", 0.8856, 0.6875, 0.4754], ["O", 0.3787, 0.4109, 0.809], ["O", 0.6704, 0.3203, 0.8629], ["O", 0.9857, 0.3081, 0.7377], ["O", 0.7091, 0.6987, 0.3863], ["O", 0.2933, 0.099, 0.5644], ["O", 0.7715, 0.9559, 0.3232], ["O", 0.4193, 0.6069, 0.8335], ["O", 0.6978, 0.911, 0.9678], ["O", 0.8784, 0.8258, 0.011], ["O", 0.5249, 0.9758, 0.8418], ["O", 0.527, 0.0698, 0.3735], ["O", 0.3904, 0.7801, 0.74], ["Si", 0.7435, 0.2576, 0.9515], ["O", 0.3145, 0.9046, 0.0928], ["O", 0.161, 0.5231, 0.1979], ["Si", 0.5334, 0.0923, 0.2433], ["Si", 0.6283, 0.576, 0.6443], ["O", 0.7283, 0.6335, 0.5777], ["O", 0.7593, 0.5067, 0.9014], ["O", 0.5067, 0.9202, 0.0388], ["O", 0.7941, 0.1573, 0.2666], ["O", 0.0766, 0.3655, 0.3248], ["O", 0.0398, 0.2594, 0.9228], ["O", 0.2297, 0.408, 0.4621], ["O", 0.5691, 0.6722, 0.7028], ["O", 0.0722, 0.5622, 0.3792], ["O", 0.1177, 0.1792, 0.6357], ["O", 0.5324, 0.6915, 0.2369], ["O", 0.8284, 0.0201, 0.6765], ["O", 0.5156, 0.6743, 0.4418], ["O", 0.4267, 0.0706, 0.1732], ["Si", 0.8441, 0.0387, 0.2536], ["Si", 0.8693, 0.592, 0.1877], ["O", 0.9842, 0.121, 0.7933], ["O", 0.0928, 0.0315, 0.4873], ["O", 0.0402, 0.3668, 0.0921], ["O", 0.0516, 0.3511, 0.5422], ["Si", 0.6959, 0.2346, 0.2994], ["O", 0.7475, 0.5548, 0.2231], ["Si", 0.2939, 0.5073, 0.5074], ["Si", 0.051, 0.8154, 0.7349], ["Si", 0.9776, 0.7755, 0.5114], ["P", 0.7774, 0.635, 0.4651], ["O", 0.5011, 0.147, 0.5628], ["O", 0.3953, 0.5064, 0.4285], ["O", 0.5516, 0.7769, 0.8824], ["O", 0.3691, 0.5837, 0.1996], ["O", 0.2251, 0.707, 0.1049], ["P", 0.7933, 0.1033, 0.5867], ["O", 0.7013, 0.1612, 0.0112], ["O", 0.6701, 0.4876, 0.7247], ["O", 0.1474, 0.4327, 0.9224], ["Si", 0.407, 0.0318, 0.8405], ["Si", 0.2431, 0.6215, 0.199], ["O", 0.848, 0.2378, 0.8676]]}, "structure_after_r2scan": {"lattice_angstrom": [[12.372, -0.196, -0.248], [-0.196, 13.166, -0.258], [-0.248, -0.258, 12.351]], "sites_fractional": [["P", 0.0671, 0.4027, 0.9698], ["Si", 0.5045, 0.5479, 0.4228], ["O", 0.6871, 0.0529, 0.5462], ["Si", 0.3923, 0.1599, 0.6373], ["O", 0.9754, 0.774, 0.6345], ["O", 0.5572, 0.5205, 0.5387], ["O", 0.9514, 0.8775, 0.4544], ["Si", 0.7806, 0.9056, 0.0747], ["Si", 0.5908, 0.1222, 0.4875], ["O", 0.7163, 0.3504, 0.3011], ["Si", 0.1285, 0.3229, 0.4212], ["O", 0.3724, 0.0535, 0.9643], ["P", 0.4227, 0.5013, 0.8978], ["O", 0.8681, 0.5627, 0.0569], ["O", 0.0911, 0.7316, 0.4649], ["O", 0.1617, 0.204, 0.4214], ["Si", 0.5855, 0.7312, 0.3483], ["O", 0.3102, 0.9387, 0.7976], ["O", 0.9501, 0.4498, 0.9177], ["Si", 0.7028, 0.4703, 0.3107], ["O", 0.5847, 0.1901, 0.2387], ["O", 0.1629, 0.7999, 0.739], ["O", 0.6589, 0.2143, 0.4363], ["O", 0.3999, 0.1114, 0.7552], ["O", 0.421, 0.728, 0.0639], ["Si", 0.2804, 0.8192, 0.7994], ["O", 0.9469, 0.4832, 0.225], ["O", 0.9037, 0.6853, 0.2421], ["P", 0.4755, 0.6472, 0.1357], ["O", 0.5453, 0.4737, 0.9003], ["O", 0.7983, 0.3745, 0.021], ["P", 0.9683, 0.8848, 0.9459], ["Si", 0.1565, 0.6376, 0.4163], ["O", 0.0248, 0.9526, 0.7229], ["O", 0.8079, 0.2011, 0.6261], ["Si", 0.6756, 0.9107, 0.2703], ["O", 0.3674, 0.5059, 0.9988], ["O", 0.2312, 0.5946, 0.5146], ["Si", 0.3965, 0.9853, 0.0697], ["Si", 0.072, 0.4712, 0.258], ["O", 0.9616, 0.0412, 0.3218], ["O", 0.8335, 0.0097, 0.1359], ["O", 0.3687, 0.2786, 0.6571], ["Si", 0.3013, 0.7794, 0.0483], ["O", 0.8895, 0.059, 0.5166], ["Si", 0.6536, 0.4485, 0.8388], ["O", 0.7244, 0.8438, 0.1708], ["Si", 0.0858, 0.3027, 0.6398], ["O", 0.7748, 0.5166, 0.4249], ["O", 0.6012, 0.991, 0.2125], ["O", 0.0742, 0.9149, 0.9941], ["O", 0.6115, 0.8506, 0.3617], ["O", 0.3514, 0.4737, 0.6222], ["Si", 0.9765, 0.9983, 0.4429], ["O", 0.1867, 0.3685, 0.6954], ["P", 0.8456, 0.4738, 0.9779], ["O", 0.5534, 0.5827, 0.085], ["O", 0.2323, 0.6782, 0.3224], ["O", 0.5789, 0.5006, 0.3305], ["Si", 0.3173, 0.3829, 0.6993], ["P", 0.9655, 0.2467, 0.8249], ["Si", 0.1713, 0.128, 0.5218], ["O", 0.2751, 0.7771, 0.9198], ["Si", 0.4796, 0.7065, 0.79], ["O", 0.9047, 0.9749, 0.89], ["Si", 0.9338, 0.0219, 0.7753], ["Si", 0.5694, 0.8965, 0.9318], ["O", 0.9749, 0.8033, 0.8473], ["O", 0.886, 0.6779, 0.4744], ["O", 0.3711, 0.417, 0.8164], ["O", 0.6708, 0.3301, 0.8501], ["O", 0.986, 0.3082, 0.7238], ["O", 0.7049, 0.6863, 0.3864], ["O", 0.2956, 0.1059, 0.5584], ["O", 0.7708, 0.9773, 0.3339], ["O", 0.4261, 0.604, 0.8375], ["O", 0.6947, 0.9141, 0.9727], ["O", 0.8811, 0.8431, 0.0215], ["O", 0.5233, 0.9737, 0.8419], ["O", 0.5197, 0.0666, 0.386], ["O", 0.3761, 0.7615, 0.7372], ["Si", 0.7456, 0.2723, 0.9408], ["O", 0.3065, 0.897, 0.0941], ["O", 0.173, 0.5226, 0.1938], ["Si", 0.5256, 0.0803, 0.2541], ["Si", 0.6216, 0.5785, 0.6382], ["O", 0.7299, 0.6319, 0.582], ["O", 0.7619, 0.5112, 0.893], ["O", 0.4986, 0.9174, 0.0365], ["O", 0.7974, 0.1672, 0.2787], ["O", 0.0888, 0.357, 0.3039], ["O", 0.0479, 0.2831, 0.9149], ["O", 0.2345, 0.3884, 0.4637], ["O", 0.5618, 0.6705, 0.697], ["O", 0.0811, 0.5427, 0.373], ["O", 0.1185, 0.1849, 0.6262], ["O", 0.5402, 0.7176, 0.2259], ["O", 0.8245, 0.0237, 0.697], ["O", 0.5042, 0.6726, 0.4238], ["O", 0.4166, 0.0598, 0.1782], ["Si", 0.8431, 0.0536, 0.2616], ["Si", 0.8721, 0.5787, 0.1949], ["O", 0.9898, 0.1346, 0.7982], ["O", 0.0989, 0.0255, 0.4893], ["O", 0.0551, 0.3872, 0.0857], ["O", 0.0455, 0.3392, 0.5218], ["Si", 0.6916, 0.2308, 0.3109], ["O", 0.7491, 0.5313, 0.215], ["Si", 0.2971, 0.4915, 0.5041], ["Si", 0.0388, 0.8306, 0.7366], ["Si", 0.9781, 0.7696, 0.5036], ["P", 0.7745, 0.628, 0.4663], ["O", 0.507, 0.1511, 0.579], ["O", 0.3847, 0.503, 0.4115], ["O", 0.5474, 0.7814, 0.8772], ["O", 0.3796, 0.6007, 0.2], ["O", 0.2219, 0.7063, 0.1128], ["P", 0.8009, 0.0931, 0.5958], ["O", 0.7058, 0.181, 0.0007], ["O", 0.6521, 0.4907, 0.7185], ["O", 0.1523, 0.4537, 0.9134], ["Si", 0.403, 0.0221, 0.84], ["Si", 0.2488, 0.6241, 0.2039], ["O", 0.8513, 0.2533, 0.8585]]}, "run_times": ["r²SCAN and HSE06 on the channel in our DFT code, 2 runs (3 to 12 atoms): 10 to 58 s each on 16 vCPUs (AMD EPYC).", "melt, quench and vibrations of the glass with PET-MAD, 6 runs (124 atoms): 1,257 to 6,115 s each on 4 vCPUs (AMD EPYC, Intel Xeon).", "r²SCAN relaxation of the glass in our DFT code, 6 runs (124 atoms): 129 to 330 s each on 16 vCPUs (AMD EPYC, Intel Xeon).", "levels of the glass in our DFT code, once with HSE06 and twice with dielectric-dependent PBE0, 6 runs (124 atoms): 301 to 378 s each on 16 vCPUs (AMD EPYC).", "melt and quench of the film with PET-MAD, 16 runs (136 atoms): 2,021 to 2,510 s each on 4 vCPUs (AMD EPYC).", "relaxation of the sheet on the film with PET-MAD and D3, 16 runs (172 atoms): 573 to 1,009 s each on 4 vCPUs (AMD EPYC).", "r²SCAN+rVV10 relaxation of the stack in our DFT code, 16 runs (172 atoms): 79 to 192 s each on 16 vCPUs (AMD EPYC, Intel Xeon)."]}